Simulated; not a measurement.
{"formula": "Bi2GeTe4", "space_group": "R-3m", "property": "infrared spectrum", "method": {"name": "r²SCAN+rVV10, from the harmonic vibrations at Γ and the Born charges, with the response to a field in r²SCAN", "program": "dft", "known_error": "In our tests of r²SCAN on 200 measured infrared and Raman lines of 41 crystals, half of the frequencies were within 1.6% and nine in ten within 7%, soft ones worst, but no intensity was compared with a measurement."}, "notes": ["By symmetry, the optical modes are 3A1g + 3Eg, seen in Raman spectra alone; and 3A2u + 3Eu, seen in infrared spectra alone.", "The lines are at their harmonic, transverse frequencies. Stability away from Γ wasn't calculated. Only some are described one by one, mostly the strongest. Intensities are areas, averaged over directions and for a mole of the formula as it's written. A relative one has the largest as 100, and is null where symmetry forbids the line. Brackets give the direction of the field that is absorbed. Only the main shares of the kinetic energy are given. A line with no motion named may still stretch bonds.", "The remaining notes are on the crystal's structure and ground state.", "Without spin–orbit coupling, the gap in r²SCAN+rVV10 of a compound of Pb, Bi or Po can be far wider than the real one, as it is in PbTe and Bi₂Te₃.", "With spin–orbit coupling a gap in r²SCAN+rVV10 is usually too narrow, so it needn't be nearer the real one than the gap without."], "caution": "Some of these results are doubtful; see the notes after them.", "structure": {"cell": {"a": 4.335, "c": 41.924}, "sites": [["Bi", "6c", 0, 0, 0.4225], ["Ge", "3a", 0, 0, 0], ["Te", "6c", 0, 0, 0.1308], ["Te", "6c", 0, 0, 0.294]], "relaxed_in": "r²SCAN+rVV10", "starting_structure": "a calculated one from the Materials Project"}, "values": {"infrared_active_lines": 6, "strongest_line_cm-1": 31, "its_intensity_km_per_mol": 4927, "total_intensity_km_per_mol": 5583, "highest_polar_longitudinal_frequency_cm-1": 155, "lines": [{"frequency_cm-1": 30, "symmetry": "Eg", "relative_intensity": null, "raman_active": true, "kinetic_energy": "Bi 71%, Te 29%"}, {"frequency_cm-1": 31, "symmetry": "Eu (⊥ c)", "relative_intensity": 100, "raman_active": false, "kinetic_energy": "Te 46%, Ge 28%, Bi 25%", "motion": "stretches Bi–Te"}, {"frequency_cm-1": 83, "symmetry": "A2u (∥ c)", "relative_intensity": 3, "raman_active": false, "kinetic_energy": "Te 74%, Bi 16%", "motion": "stretches Bi–Te"}, {"frequency_cm-1": 129, "symmetry": "A2u (∥ c)", "relative_intensity": 10, "raman_active": false, "kinetic_energy": "Te 42%, Ge 40%, Bi 18%", "motion": "stretches Bi–Te"}, {"frequency_cm-1": 153, "symmetry": "A2u (∥ c)", "relative_intensity": 0, "raman_active": false, "kinetic_energy": "Ge 44%, Te 33%, Bi 24%"}], "all_absorbing_lines_cm-1": [31, 60, 83, 111, 129, 153], "their_relative_intensities": [100, 1, 3, 0, 10, 0]}, "ground_state": {"method": "r²SCAN+rVV10", "program": "dft", "energy_above_hull_meV_per_atom": 22, "magnetic_order": "none"}, "notes_on_the_results": {"notes": ["The Born charges, as means over directions and each element's atoms, are 6.47 for Bi, 6.46 for Ge and −4.85 for Te.", "Spin–orbit coupling closes the gap in r²SCAN+rVV10, so these values, which leave it out, may be far off."]}, "run_times": {"this_property": ["r²SCAN+rVV10 finite-difference Γ-point phonons with their ground state, 2 runs (7 atoms): 2.7 min (98 k-points) and 5.1 min (432 k-points) on 16 vCPUs (Intel Xeon).", "r²SCAN DFPT permittivity and Born charges with their ground state (7 atoms, 98 k-points, 864-point k-mesh for the field's response in a reduced basis): 6.4 min on 16 vCPUs (AMD EPYC).", "Together these used 3.8 vCPU-hours."]}}